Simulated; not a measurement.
{"formula": "BN", "space_group": "P6_3mc", "property": "point defect", "of": {"defect": "P on N's site"}, "method": {"name": "HSE06 supercell at one k-point, with the atoms held where r²SCAN left them after a search in PBEsol, and corrected for its size", "program": "VASP 6.6.1, with our DFT code for the band gap and the permittivities, and pydefect 0.10.1 for the correction"}, "notes": ["Charges from +4 to −2 were calculated, in a supercell of 128 atoms whose images lie 9.8 Å apart. There, at one mean-value k-point, away from Γ, VASP relaxed 23 defect structures with PBEsol, and then, with r²SCAN, the best at each charge that the defect held. A relaxation stops, often at its first step in the second functional, once it is predicted to gain under 4 meV more in the first or 8 meV in the second, and that gain is counted. One that runs out of steps may have up to 50 meV left. The size correction (after Kumagai and Oba) uses a static permittivity of 6.7 to 7.2 by axis.", "An electron that might trap itself beside it wasn't sought. Only the nearest neighbours are listed, so longer bonds may be left out.", "The remaining notes are on the crystal's structure and ground state.", "The gap in r²SCAN is typically 20 to 30% too narrow, by our tests."], "caution": "Some of these results are doubtful; see the notes after them.", "structure": {"cell": {"a": 2.544, "c": 4.208}, "sites": [["B", "2b", "1/3", "2/3", 0], ["N", "2b", "1/3", "2/3", 0.3746]], "relaxed_in": "r²SCAN", "starting_structure": "a calculated one from the Materials Project"}, "values": {"host_band_gap_eV": 6.53, "stable_charges": [1, 0], "transition_levels": [{"charges": "+1/0", "above_valence_band_eV": 0.3, "below_conduction_band_eV": 6.23}]}, "ground_state": {"method": "r²SCAN", "program": "our DFT code", "energy_above_hull_meV_per_atom": 78, "magnetic_order": "none"}, "notes_on_the_results": {"notes": ["VASP then ran HSE06 on four of the defect's structures and on the perfect cell, with the atoms held. Those are the states that were stable in r²SCAN or might become so, and the hybrid hasn't tested any other charge. The valence-band top is the perfect cell's highest level, moved by r²SCAN's step from its k-point to the true top, and the gap of 6.5 eV is HSE06's by our DFT code.", "As the Fermi level rises through the gap, the defect's charge goes from +1 to 0. (+1/0) lies 0.30 eV above the valence-band top and 6.23 eV below the conduction-band bottom. No negative state was found to be stable in the gap.", "Counting from the valence-band top, the study from r²SCAN's energies, in the same gap, has (+1/0) at 0.64 eV.", "At a charge of 0, it has 4 B at 1.76 Å, where N had 4 B at 1.56 Å. At a charge of +1, with one unpaired electron and 35% of the atoms' spin on one P and one B, it has 4 B at 1.77 to 1.85 Å, where N had 4 B at 1.56 Å.", "At a charge of 0, HSE06 leaves a force of 0.8 eV/Å, net of any in the perfect cell, on an atom, so that state might gain up to some tenths of an eV by relaxing.", "HSE06 often makes so wide a gap too narrow, by a few tenths of an eV or, in the widest, by over 2 eV, so levels may lie further from one edge or both than is given, and one just inside the true gap may be missed.", "The remaining notes are on the crystal's structure and ground state.", "The crystal lies 78 meV per atom above another structure of this formula, a measured one (COD 9008997) in space group P6_3/mmc, whose strongest bonds, judged by their lengths, form layers."], "on_the_method": {"known_error": "This sort of defect wasn't checked systematically, but donors' levels deeper than 0.1 eV were 0.3 eV from measured ones on average, and anion vacancies' 0.5 eV."}}, "run_times": {"this_property": ["Our DFT code, r²SCAN single point (4 atoms, 486 k-points): 4 s on 4 vCPUs (AMD EPYC).", "Our DFT code, HSE06 single point with band energies, 2 runs (4 atoms, 320 k-points, bands at 1 k-point): 5 to 6 s each on 16 vCPUs (AMD EPYC).", "Our DFT code, r²SCAN single point with band energies (4 atoms, 1,008 k-points, bands at 4 k-points): 5 s on 4 vCPUs (AMD EPYC).", "Our DFT code, r²SCAN DFPT Γ-point phonons, permittivity and Born charges with their ground state (4 atoms, 486 k-points, further k-points of its own for the field's response): 9 s on 4 vCPUs (AMD EPYC).", "pydefect, finite-size charge corrections, 32 runs: 2 to 6 s each on 4 vCPUs (AMD EPYC), summing to 83 s.", "Its runs, timed or not, include those on the perfect crystal, and the semilocal search for the defect's structures."]}}